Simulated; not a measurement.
{"formula": "C15H17NO4", "space_group": "P2_1", "property": "electric field gradients and quadrupole couplings", "method": {"name": "r²SCAN+rVV10", "program": "dft", "known_error": "In our tests on 74 crystals, 83 quadrupole couplings of various elements lay typically 10% from the measured ones, and within 25% four times in five, though small ones can be far off."}, "notes": ["The gradients are for atoms at rest. Vzz is the tensor's principal value of largest size. A coupling is the size of eQVzz/h, for the isotope's tabulated quadrupole moment Q (Stone, IAEA, INDC(NDS)-0833, 2021). A site's number counts its element's sites in the structure's order.", "Our tests had no ²H, and no ¹⁴N in a molecule. Where water or a CH₃, NH₃ or NH₄ group turns, a measured coupling is an average, and can be far smaller.", "The remaining notes are on the crystal's structure and ground state.", "In a crystal of molecules, the gap in r²SCAN+rVV10 was typically 35 to 45% narrower than by G₀W₀ in our tests."], "caution": "Some of these results are doubtful; see the notes after them.", "values": {"sites": {"C1": {"Vzz_1e21_V_per_m2": -3.85, "asymmetry": 0.91}, "C2": {"Vzz_1e21_V_per_m2": 2.18, "asymmetry": 0.88}, "C3": {"Vzz_1e21_V_per_m2": 4.82, "asymmetry": 0.09}, "C4": {"Vzz_1e21_V_per_m2": 2.37, "asymmetry": 0.47}, "C5": {"Vzz_1e21_V_per_m2": 1.83, "asymmetry": 0.69}, "C6": {"Vzz_1e21_V_per_m2": 2.96, "asymmetry": 0.28}, "C7": {"Vzz_1e21_V_per_m2": 3.05, "asymmetry": 0.04}, "C8": {"Vzz_1e21_V_per_m2": 1.12, "asymmetry": 0.71}, "C9": {"Vzz_1e21_V_per_m2": -3.8, "asymmetry": 0.88}, "C10": {"Vzz_1e21_V_per_m2": 2.84, "asymmetry": 0.14}, "C11": {"Vzz_1e21_V_per_m2": 3.0, "asymmetry": 0.19}, "C12": {"Vzz_1e21_V_per_m2": -0.76, "asymmetry": 0.29}, "C13": {"Vzz_1e21_V_per_m2": 2.97, "asymmetry": 0.16}, "C14": {"Vzz_1e21_V_per_m2": 3.06, "asymmetry": 0.09}, "C15": {"Vzz_1e21_V_per_m2": 4.95, "asymmetry": 0.19}, "H1": {"Vzz_1e21_V_per_m2": 2.72, "asymmetry": 0.1, "isotope": "2H", "quadrupole_coupling_size_MHz": 0.188, "highest_NQR_line_MHz": 0.146}, "H2": {"Vzz_1e21_V_per_m2": 2.52, "asymmetry": 0.07, "isotope": "2H", "quadrupole_coupling_size_MHz": 0.174, "highest_NQR_line_MHz": 0.133}, "H3": {"Vzz_1e21_V_per_m2": 2.82, "asymmetry": 0.09, "isotope": "2H", "quadrupole_coupling_size_MHz": 0.195, "highest_NQR_line_MHz": 0.151}, "H4": {"Vzz_1e21_V_per_m2": 2.67, "asymmetry": 0.05, "isotope": "2H", "quadrupole_coupling_size_MHz": 0.185, "highest_NQR_line_MHz": 0.141}, "H5": {"Vzz_1e21_V_per_m2": 2.73, "asymmetry": 0.06, "isotope": "2H", "quadrupole_coupling_size_MHz": 0.188, "highest_NQR_line_MHz": 0.144}, "H6": {"Vzz_1e21_V_per_m2": 2.75, "asymmetry": 0.06, "isotope": "2H", "quadrupole_coupling_size_MHz": 0.19, "highest_NQR_line_MHz": 0.146}, "H7": {"Vzz_1e21_V_per_m2": 2.73, "asymmetry": 0.09, "isotope": "2H", "quadrupole_coupling_size_MHz": 0.189, "highest_NQR_line_MHz": 0.146}, "H8": {"Vzz_1e21_V_per_m2": 2.67, "asymmetry": 0.07, "isotope": "2H", "quadrupole_coupling_size_MHz": 0.184, "highest_NQR_line_MHz": 0.141}, "H9": {"Vzz_1e21_V_per_m2": 2.72, "asymmetry": 0.03, "isotope": "2H", "quadrupole_coupling_size_MHz": 0.188, "highest_NQR_line_MHz": 0.142}, "H10": {"Vzz_1e21_V_per_m2": 2.8, "asymmetry": 0.02, "isotope": "2H", "quadrupole_coupling_size_MHz": 0.193, "highest_NQR_line_MHz": 0.146}, "H11": {"Vzz_1e21_V_per_m2": 2.83, "asymmetry": 0.06, "isotope": "2H", "quadrupole_coupling_size_MHz": 0.195, "highest_NQR_line_MHz": 0.149}, "H12": {"Vzz_1e21_V_per_m2": 2.93, "asymmetry": 0.06, "isotope": "2H", "quadrupole_coupling_size_MHz": 0.202, "highest_NQR_line_MHz": 0.155}, "H13": {"Vzz_1e21_V_per_m2": 2.77, "asymmetry": 0.02, "isotope": "2H", "quadrupole_coupling_size_MHz": 0.192, "highest_NQR_line_MHz": 0.145}, "H14": {"Vzz_1e21_V_per_m2": 2.72, "asymmetry": 0.01, "isotope": "2H", "quadrupole_coupling_size_MHz": 0.188, "highest_NQR_line_MHz": 0.141}, "H15": {"Vzz_1e21_V_per_m2": 2.88, "asymmetry": 0.05, "isotope": "2H", "quadrupole_coupling_size_MHz": 0.199, "highest_NQR_line_MHz": 0.152}, "H16": {"Vzz_1e21_V_per_m2": 2.88, "asymmetry": 0.06, "isotope": "2H", "quadrupole_coupling_size_MHz": 0.199, "highest_NQR_line_MHz": 0.152}, "H17": {"Vzz_1e21_V_per_m2": 2.68, "asymmetry": 0.08, "isotope": "2H", "quadrupole_coupling_size_MHz": 0.185, "highest_NQR_line_MHz": 0.143}, "O1": {"Vzz_1e21_V_per_m2": -14.6, "asymmetry": 0.04, "isotope": "17O", "quadrupole_coupling_size_MHz": 9.06, "highest_NQR_line_MHz": 2.72}, "O2": {"Vzz_1e21_V_per_m2": 15.8, "asymmetry": 0.42, "isotope": "17O", "quadrupole_coupling_size_MHz": 9.78, "highest_NQR_line_MHz": 2.84}, "O3": {"Vzz_1e21_V_per_m2": -14.6, "asymmetry": 0.03, "isotope": "17O", "quadrupole_coupling_size_MHz": 9.04, "highest_NQR_line_MHz": 2.71}, "O4": {"Vzz_1e21_V_per_m2": 14.0, "asymmetry": 0.54, "isotope": "17O", "quadrupole_coupling_size_MHz": 8.64, "highest_NQR_line_MHz": 2.47}, "N": {"Vzz_1e21_V_per_m2": -13.2, "asymmetry": 0.04, "Vzz_axis": "at 79° to its shortest bond (to C)", "isotope": "14N", "quadrupole_coupling_size_MHz": 6.54, "highest_NQR_line_MHz": 4.98}}}, "structure": {"cell": {"a": 7.518, "b": 9.71, "c": 8.909, "beta": 95.87}, "sites": [["C", "2a", 0.0918, -0.0034, 0.1206], ["C", "2a", 0.096, 0.0875, 0.9811], ["C", "2a", 0.0997, 0, 0.3847], ["C", "2a", 0.1344, 0.4528, 0.1755], ["C", "2a", 0.1783, 0.9455, 0.7667], ["C", "2a", 0.2274, 0.4775, 0.3318], ["C", "2a", 0.2373, 0.6112, 0.3903], ["C", "2a", 0.279, 0.1586, 0.9771], ["C", "2a", 0.293, 0.8528, 0.8775], ["C", "2a", 0.3046, 0.3698, 0.4193], ["C", "2a", 0.3209, 0.6358, 0.534], ["C", "2a", 0.3184, 0.0494, 0.7298], ["C", "2a", 0.3895, 0.3951, 0.5634], ["C", "2a", 0.3965, 0.5278, 0.6218], ["C", "2a", 0.4032, 0.0743, 0.8899], ["H", "2a", 0.0207, 0.4369, 0.6252], ["H", "2a", -0.0029, 0.1678, 0.9957], ["H", "2a", 0.0912, 0.079, 0.4698], ["H", "2a", 0.1273, 0.3421, 0.1524], ["H", "2a", 0.114, 0.8863, 0.6724], ["H", "2a", 0.1765, 0.6947, 0.3219], ["H", "2a", 0.2178, 0.9358, 0.4121], ["H", "2a", 0.2122, 0.4985, 0.0909], ["H", "2a", 0.2594, 0.2586, 0.9215], ["H", "2a", 0.2583, 0.1422, 0.6782], ["H", "2a", 0.2983, 0.2659, 0.374], ["H", "2a", 0.3278, 0.7396, 0.579], ["H", "2a", 0.3399, 0.1776, 0.0915], ["H", "2a", 0.4143, 1.0054, 0.6592], ["H", "2a", 0.4503, 0.3109, 0.6302], ["H", "2a", 0.458, 0.5471, 0.7352], ["H", "2a", 0.4627, 0.6176, 0.0996], ["O", "2a", 0.0618, 0.8742, 0.121], ["O", "2a", 0.1156, 0.0729, 0.2464], ["O", "2a", 0.2824, 0.7311, 0.9011], ["O", "2a", 0.419, 0.9339, 0.9537], ["N", "2a", 0.041, 0.0176, 0.8405]], "relaxed_in": "r²SCAN+rVV10", "starting_structure": "a measured one from the Crystallography Open Database"}, "ground_state": {"method": "r²SCAN+rVV10", "program": "dft", "energy_above_hull_meV_per_atom": 197, "magnetic_order": "none"}, "notes_on_the_results": {"notes": ["Among the atoms of N, Vzz lies along 2 different directions.", "By Löwdin's projections, N's p orbital along the axis of Vzz holds 1.73 electrons, and the two across it 1.12 each on average. These counts move charge from anions to cations, so they compare only between sites with like neighbours, and to about 0.03 electron. In our tests such counts followed large changes of a gradient, but not always those of about 10%.", "Where the asymmetry is near 1, Vzz's sign and axis say little.", "The remaining notes are on the crystal's structure and ground state.", "Its volume ends 6% smaller than in the measured structure from which it began. The calculation leaves out thermal and zero-point expansion."]}, "run_times": {"this_property": ["r²SCAN+rVV10 single point with electric field gradients (74 atoms, 60 k-points): 42 s on 16 vCPUs (Intel Xeon).", "r²SCAN+rVV10 single point (74 atoms, 60 k-points): 68 s on 16 vCPUs (Intel Xeon).", "Together these used 29 vCPU-minutes."]}}